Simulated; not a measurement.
{"formula": "HfCuGe", "space_group": "P6_3/mmc", "property": "optical response and colour of a metal", "method": {"name": "r²SCAN", "program": "dft", "known_error": "In our tests on 21 metals, its reflectance near 633 nm missed the measured one by 4 percentage points in the median, but by 19 to 28 in copper, TiN and AuAl₂, and in an earlier test by 38 in VN."}, "notes": ["The spectrum is that of independent particles, without local fields or spin–orbit coupling. The free electrons' damping isn't calculated, but taken as 0.1 eV. The transitions between bands are smeared by 0.1 eV, and their lifetimes, which would smooth peaks and dips, are left out.", "A reflectance is a flat surface's at normal incidence, and the colour is that of its mirror reflection in daylight. They and ε are means over polarisations. The film is free-standing and has that mean ε, and the sunlight is AM1.5G. The sphere is far smaller than the wavelength, and a value for a range is a mean over photon energy.", "r²SCAN puts the filled d bands of Cu too high, so any transitions from them begin too low, in a true metal by some tenths of an eV.", "The lowest plasmon is taken as the first energy at which ε₁ rises through zero with an ε₂ under 2, or under 5 if that zero is sharp. The strongest peak of energy loss can lie far higher. Over 8 eV ε₁ often grazes zero, so the plasmon can be many eV wide, and another zero could have counted. Its energy hasn't been tested against measurement."], "caution": "The crystal's structure or ground state is in some doubt; see the notes after the results.", "values": {"unscreened_plasma_energy_of_free_electrons_eV": 4.28, "least_unscreened_plasma_energy_over_polarisations_eV": 3.58, "polarisation_of_plasmon_and_onset": "along c", "lowest_plasmon_eV": 17.29, "interband_onset_eV": null, "reflectance_percent": {"450 nm": 47, "550 nm": 51, "633 nm": 57, "650 nm": 58}, "permittivity_at_633_nm": {"ε1": 1.0, "ε2": 24}, "interband_ε2": {"0.5 eV": 19, "0.75 eV": 22, "1 eV": 21, "1.25 eV": 21, "1.5 eV": 23, "2 eV": 22, "3 eV": 15, "5 eV": 12}, "colour_CIELAB": {"L*": 77, "a*": 2, "b*": 6, "C*": 6}, "sunlight_absorbed_by_an_opaque_piece_percent": 47, "daylight_through_a_10_nm_film_percent": 24, "width_of_hyperbolic_range_eV": 0.0, "absorption_of_a_small_sphere_in_water_um2_per_um3": {"400 to 700 nm": 14, "700 to 1350 nm": 4.5}, "mean_interband_ε2_from_800_to_2500_nm": 21}, "structure": {"cell": {"a": 4.101, "c": 6.524}, "sites": [["Hf", "2a", 0, 0, 0], ["Cu", "2c", "1/3", "2/3", 0.25], ["Ge", "2d", "1/3", "2/3", 0.75]], "relaxed_in": "r²SCAN", "starting_structure": "a guess, made by putting other elements into a known structure and scaling its cell"}, "ground_state": {"method": "r²SCAN", "program": "dft", "energy_above_hull_meV_per_atom": 71, "magnetic_order": "none"}, "notes_on_the_results": {"notes": ["The free electrons' plasma energy is 4.28 eV (3.6 across c and 5.4 along c). The plasmon is given for light polarised along c, where the crystal conducts best. That polarisation's ε₁ first rises through zero at 0.87 eV, but with an ε₂ of 21 that is too damped to count as a plasmon. The lowest zero that is sharp, or has little loss, is the plasmon at 17.29 eV.", "Up to 8 eV, the mean ε₂ of the transitions between bands has local peaks of 27 at 1.8 eV and 16 at 4.0 eV. For light polarised along c, the ε₂ of the transitions between bands is already over 1 at 0.3 eV, the lowest energy that is looked at, so no onset is given. A clear window, in which it stays under 1 just above the plasmon, is looked for only where the plasmon lies under 5 eV.", "At 633 nm, by axis, ε is 5.6 + 24i across c and −8.1 + 23i along c. Depending on the polarisation, it reflects 54% across c and 63% along c, a contrast of 10 points by the unrounded values.", "The absorption of a small sphere of it in water has no strong, clear peak between 0.5 and 5 eV, but rises to 44 μm² per μm³ by 5 eV. The sphere's plasmon needs ε₁ near −3.5 and a small ε₂.", "From 3.97 eV to 4.95 eV, ε₁ is negative for one polarisation and positive for another, and that is the widest of several such stretches. But to count as hyperbolic it has to be larger in size than ε₂ in both, and no such range is 0.05 eV wide. Within that stretch it comes nearest at 4.24 eV, where ε is 3.4 + 13i across c and −4.0 + 14i along c.", "The remaining notes are on the crystal's structure and ground state.", "The crystal's relaxation began in space group P6_3mc with 6 atoms in the primitive cell, and ended within 0.03 Å of the higher symmetry of space group P6_3/mmc.", "The crystal lies 71 meV per atom above another structure of this formula, one from the Materials Project in space group I4/mmm."]}, "run_times": {"this_property": ["r²SCAN single point with independent-particle optics (6 atoms, 847 k-points, 100 bands, k·p interpolation between the k-points): 79 s on 4 vCPUs (Intel Xeon)."]}}